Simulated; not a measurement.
{"formula": "Sn2GeTe3", "space_group": "Pm", "property": "refractive index and optical absorption", "method": {"name": "r²SCAN with spin–orbit coupling, by independent particles, with the shift that would give HSE06's gap without the coupling, and without excitons, local fields or phonons", "program": "dft"}, "notes": ["Optical spectrum by independent particles, in the DFT code with r²SCAN and spin–orbit coupling, on the structure that r²SCAN+rVV10 relaxed, without excitons, local fields or phonons. Each transition is smeared by 0.1 eV, which limits how well an onset is placed.", "The remaining notes are on the crystal's structure and ground state.", "The ground state's band edges weren't searched for again with spin–orbit coupling, so its gap with that may be too wide. The ground state's two gaps alone don't show whether spin–orbit coupling has inverted the bands."], "caution": "Some of these results are doubtful; see the notes after them.", "values": {"refractive_index_at_589_nm": null, "onset_of_direct_absorption_at_1_per_μm_eV": null}, "structure": {"cell": {"a": 12.523, "b": 4.368, "c": 13.471, "beta": 91.91}, "sites": [["Sn", "1a", 0, 0, 0], ["Sn", "1a", 0.0003, 0, 0.6657], ["Sn", "1a", 0.0038, 0, 0.3346], ["Sn", "1a", 0.5011, 0, 0.6713], ["Sn", "1a", 0.5035, 0, 0.0046], ["Sn", "1a", 0.5062, 0, 0.3382], ["Sn", "1b", 0.2552, 0.5, 0.8269], ["Sn", "1b", 0.2573, 0.5, 0.1689], ["Ge", "1b", 0.2661, 0.5, 0.4959], ["Ge", "1b", 0.758, 0.5, 0.8208], ["Ge", "1b", 0.7598, 0.5, 0.1554], ["Ge", "1b", 0.7633, 0.5, 0.4884], ["Te", "1a", 0.2434, 0, 0.67], ["Te", "1a", 0.2441, 0, 0.0126], ["Te", "1a", 0.2476, 0, 0.3556], ["Te", "1a", 0.7442, 0, 0.684], ["Te", "1a", 0.7457, 0, 0.0186], ["Te", "1a", 0.7482, 0, 0.3516], ["Te", "1b", 0.4903, 0.5, 0.513], ["Te", "1b", 0.4973, 0.5, 0.8465], ["Te", "1b", 0.4996, 0.5, 0.1806], ["Te", "1b", 0.9851, 0.5, 0.8421], ["Te", "1b", 0.9873, 0.5, 0.1763], ["Te", "1b", 0.9871, 0.5, 0.5087]], "relaxed_in": "r²SCAN+rVV10", "starting_structure": "a calculated one from the Alexandria database"}, "ground_state": {"method": "r²SCAN+rVV10", "program": "dft", "energy_above_hull_meV_per_atom": 24, "magnetic_order": "none"}, "notes_on_the_results": {"notes": ["Since the unshifted direct gap with the coupling is so narrow, none of the figures in these notes is given as a value.", "Every transition is moved up by 0.09 eV, which without the coupling would make the least direct gap 0.28 eV, as in HSE06. The coupling narrows r²SCAN's least direct gap by 0.12 eV, to 0.07 eV, which the shift makes 0.16 eV. It narrows r²SCAN's band gap by 0.12 eV, and the same change turns the 0.28 eV in HSE06 into 0.16 eV.", "Averaged over polarisations, absorption reaches 1 per μm (10⁴ cm⁻¹) at 0.18 eV, which is 0.02 eV above the band gap of 0.16 eV, and 10 per μm at 0.81 eV. At 589 nm (2.10 eV) it is 124 per μm.", "Some polarisation reaches 1 per μm at 0.16 eV, and each has done so by 0.37 eV. But they don't all reach it at once until 0.55 eV, so no spread is given.", "Up to 7 eV, the mean ε₂, smoothed by 0.1 eV, has peaks of 61 at 1.9 eV and 5.1 at 6.0 eV.", "With the ions held, the mean permittivity is 45.61 in the static limit, for a long-wave index of 6.75 and a birefringence of 0.481. At 589 nm the mean refractive index is 4.09 (3.75 along b, 3.92 at 45° from a and 4.62 at 43° from c), with a birefringence of 0.871. That photon's energy lies above the direct gap, so the index there is the real part of a complex one, and can change fast with the wavelength. The mean index doesn't rise from 656 nm to 486, where it is 6.01 and 2.87, so it has no Abbe number.", "Sunlight (AM1.5G) offers 69.0 mA/cm² above the band gap of 0.16 eV, of which a film 500 nm thick on a mirror, with no reflection at its front, absorbs 67.0. With only the radiative loss of a perfect absorber with that gap, the film's efficiency would be 0.7%.", "Without the coupling, by the same functional and shift, absorption would reach 1 per μm at 0.46 eV, which is 0.18 eV above its band gap of 0.28 eV; the spread between polarisations would be 0.39 eV; at 589 nm the absorption would be 124 per μm and the index 4.26; the film's efficiency would be 4.1%.", "The shift exceeds the unshifted direct gap with the coupling, so the strength of the absorption near the edge is uncertain. The coupling could be strong enough here to have inverted the bands, which this crystal's symmetry wouldn't show. If it has, this isn't an ordinary insulator's spectrum. With the coupling the unshifted direct gap is under 0.15 eV. In this sum one k-point at so narrow a gap stands for its whole cell of the mesh, or is missed, so the absorption near the edge and the permittivity can be out several times over.", "The remaining notes are on the crystal's structure and ground state.", "In r²SCAN+rVV10, a gap as narrow as this crystal's is often half the real one, or less."], "on_the_method": {"known_error": "Our tests don't cover a spectrum that fails its checks."}}, "run_times": {"this_property": ["r²SCAN single point (24 atoms, 12 k-points): 46 s on 4 vCPUs (Intel Xeon).", "r²SCAN single point (24 atoms, 60 k-points): 41 s on 16 vCPUs (Intel Xeon).", "r²SCAN single point with band energies, 3 runs (24 atoms, 36 k-points): from 34 s (bands at 5 k-points) to 93 s (bands at 67 k-points) on 16 vCPUs (Intel Xeon), summing to 2.9 min.", "HSE06 single point with band energies, 3 runs (24 atoms, 18 k-points): from 50 s (bands at 5 k-points) to 2.1 min (bands at 7 k-points) on 32 vCPUs, summing to 4.4 min.", "r²SCAN+SOC single point with band energies (24 atoms, 24 k-points, with a search for the band edges over many further k-points): 1.9 min on 16 vCPUs (Intel Xeon).", "r²SCAN+SOC ground state and band symmetries (24 atoms, 24 k-points): 12 min on 16 vCPUs (Intel Xeon).", "r²SCAN+SOC single point with independent-particle optics (24 atoms, 24 k-points, 192-point k-mesh for the optics, 616 bands): 15 min on 16 vCPUs (Intel Xeon).", "r²SCAN single point with independent-particle optics, 2 runs (24 atoms, 308 bands): 1.8 min (48 k-points, k·p interpolation between the k-points) and 3.3 min (24 k-points, 192-point k-mesh for the optics) on 16 vCPUs (Intel Xeon).", "Together these used 12 vCPU-hours."]}}